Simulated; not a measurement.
{"material": "amorphous Al₅₄Hf₄₆ oxynitride with 17% N", "nominal_atomic_percent": {"Al": 20.81, "Hf": 17.73, "N": 10.45, "O": 51.01}, "how_its_cells_were_made": "The learned potential PET-MAD-S 1.6 cooled 6 melts of about 97 atoms (starting temperature 3900 to 4400 K) at 86 to 97 K/ps, with its pressure corrected to DFT's, to 45% of their starting temperature, and then to 300 K in a few ps. VASP, in r²SCAN+rVV10 without spin, then relaxed each glass's atoms and volume at 0 K. Springs kept the hot anions from pairing. So fast a quench leaves more disorder than a real glass has, and the composition may really crystallise or unmix.", "cell": "Number 4 of 6. One cell's values scatter about the glass's.", "atoms_in_the_cell": {"Al": 20, "Hf": 17, "N": 10, "O": 49}, "structure": {"method": "A learned potential's quench, last relaxed in r²SCAN+rVV10 by our DFT code.", "cubic_cell_side_angstrom": 10.492, "positions_angstrom": {"Al": [[10.07, 1.95, 9.1], [7.22, 5.11, 3.21], [6.96, 2.9, 8.12], [10.35, 1.04, 5.72], [7.24, 7.88, 1.92], [1.64, 2.61, 3.65], [6.04, 6.05, 8.5], [1.55, 7.43, 1.98], [9.26, 6.5, 0.78], [8.65, 4.76, 8.65], [1.1, 4.48, 8.47], [4.83, 7.52, 10.26], [4.33, 0.44, 5.95], [1.78, 5.54, 4.21], [9.75, 4.06, 2.4], [2.98, 10.01, 0.39], [4.52, 2.65, 0.07], [7.55, 7.8, 4.94], [3.4, 5.3, 9.31], [3.14, 3.34, 6.3]], "Hf": [[9.69, 4.86, 5.51], [4.77, 2.88, 3.43], [1.73, 4.24, 1.11], [4.54, 6.67, 3.19], [3.02, 6.67, 6.79], [5.7, 10.13, 3.29], [8.01, 2.31, 4.59], [0.09, 0.86, 1.8], [1.88, 10.38, 7.44], [5.63, 0.21, 9.53], [6.0, 5.0, 5.81], [2.38, 9.81, 3.92], [8.15, 8.45, 9.16], [10.31, 7.95, 6.44], [7.33, 1.81, 1.68], [7.19, 10.48, 6.77], [1.44, 7.81, 9.57]], "N": [[6.42, 1.56, 3.53], [2.73, 4.7, 7.59], [8.06, 3.54, 2.55], [7.79, 4.41, 4.95], [0.55, 2.78, 2.16], [4.75, 3.47, 5.45], [7.01, 4.73, 7.76], [7.54, 10.34, 8.81], [2.39, 5.82, 2.4], [6.23, 6.64, 4.43]], "O": [[9.81, 0.98, 0.04], [4.08, 8.8, 3.27], [2.63, 8.16, 0.76], [5.83, 9.99, 5.34], [5.04, 5.67, 9.89], [1.11, 1.02, 4.28], [5.13, 0.22, 7.58], [2.96, 1.57, 6.74], [2.0, 10.49, 1.87], [5.02, 6.36, 7.05], [0.79, 3.14, 9.51], [0.23, 7.54, 0.77], [1.03, 6.32, 5.77], [8.1, 6.33, 2.19], [6.32, 0.02, 1.29], [6.3, 7.69, 9.08], [8.91, 0.98, 2.79], [3.37, 6.29, 4.85], [4.49, 9.24, 10.17], [8.69, 0.51, 5.46], [8.3, 8.31, 0.61], [0.23, 1.18, 7.57], [1.24, 8.28, 3.48], [5.42, 4.8, 2.99], [3.09, 9.63, 5.89], [5.8, 2.34, 9.32], [7.09, 2.06, 6.6], [0.47, 9.77, 5.98], [3.97, 0.87, 4.12], [0.05, 5.01, 3.72], [10.03, 8.05, 8.47], [8.54, 6.12, 9.7], [10.24, 5.01, 1.04], [1.59, 5.65, 9.77], [8.59, 2.97, 8.93], [5.57, 7.43, 1.47], [9.07, 6.86, 5.2], [1.99, 3.79, 4.94], [9.93, 2.79, 5.36], [3.31, 3.87, 10.36], [7.33, 8.83, 3.42], [2.99, 3.01, 2.53], [8.06, 8.57, 6.58], [3.82, 1.07, 10.46], [3.38, 7.14, 8.96], [1.72, 8.12, 7.44], [5.55, 2.77, 1.43], [10.09, 4.92, 7.61], [1.87, 9.87, 9.4]]}}, "density": {"method": "The volume that VASP's r²SCAN+rVV10 gave after the learned potential's quench.", "known_error": "It was 4% from the measured density (root mean square) in 45 oxide glasses and dense films.", "g_per_cm3": 6.47}, "thermal_conductivity": {"method": "Calculated by the harmonic theory of Allen and Feldman, in r²SCAN+rVV10 without spin, by our plane-wave PAW DFT code. That relaxed the cell's atoms again at its volume, to 0.003 eV/Å, and found its force constants by perturbation theory, at 500 eV and Γ. They were interpolated to 4×4×4 wavevectors, with the long-ranged forces of the Born charges. A mode's diffusivity sums its couplings to the others by the heat flux, and we gave that sum's delta function a Gaussian's standard deviation of 1.4 meV, which is four spacings of the lower half of the modes. The modes have Bose–Einstein statistics, and the structure is frozen at every temperature. Anharmonicity, the long free paths of sound waves, any electrons' heat and a film's interfaces are left out.", "known_error": "It usually reads low, and it failed its check on films. For about 55 bulk oxide glasses at room temperature, it gave a median 0.8 of the measured value, and 0.65 to 1.1 for eight in ten. About a quarter of those were measured as diffusivities, which we multiplied by our own heat capacities. For 19 oxide and nitride films the median was 0.8 too, but that range was 0.5 to 1.6, and it predicted the changes between one laboratory's films no better than assuming none. In–Zn and In–Ga–Zn oxides read 0.45 to 0.75, and no oxide of Hf or Zr could be checked. Other temperatures are nearly unchecked, and the cold values can be much lower still, as Si₃N₄'s was at 100 K.", "at_300_k_w_per_m_k": 0.839, "along_x_y_and_z_at_300_k_w_per_m_k": [0.941, 0.785, 0.791], "by_temperature_w_per_m_k": {"100 K": 0.352, "150 K": 0.519, "200 K": 0.656, "250 K": 0.761, "300 K": 0.839, "400 K": 0.942, "500 K": 1.0, "600 K": 1.04}}, "dielectric_response": {"method": "Perturbation theory in r²SCAN+rVV10 by our DFT code, on a shifted 2×2×2 mesh, with the ions' part from the harmonic modes at Γ. One soft mode can dominate that part in a cell.", "known_error": "These weren't themselves checked against measurements. In 356 oxide cells both constants were a median 2% above those of a method in VASP, whose static constant erred by about 25% against measured oxides. That one was 1.6 to 1.8 times too high for five of nine films with much La or Zr, and only 0.4 to 0.6 of the four highest measured constants, those of Nb₂O₅, SrTa₂O₆, LaLuO₃ and a bismuth borate.", "electronic_dielectric_constant": 3.87, "static_dielectric_constant": 13.8, "mean_born_charges_e": {"Al": 2.86, "Hf": 4.56, "N": -2.63, "O": -2.21}}, "run_times": ["r²SCAN+rVV10 relaxation, perturbation theory with a field and Allen–Feldman sums in our DFT code (96 atoms): 522 s on 16 vCPUs (AMD EPYC)."]}